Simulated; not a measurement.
{"formula": "ZnSn2O5", "space_group": "Cmcm", "property": "Seebeck coefficient against doping and temperature", "of": {"carriers": "holes"}, "method": {"name": "Boltzmann equation at a constant relaxation time, on HSE06's bands with spin–orbit coupling, as our own script fitted them to its levels and r²SCAN's", "program": "The DFT code and BoltzTraP2 26.3.1", "known_error": "In our only tests with gaps over 1 eV in r²SCAN, on three oxides and TiCoSb, whose gaps reach 2.2 eV, it fell short of all 14 measured coefficients, typically by a third. Our checks add no k-points between the lines that a note describes, so a value can occasionally be off by several times what they show, above all where many bands cross near an edge, as in a supercell."}, "notes": ["Each mass is that of one parabolic band with as many holes and the same conductivity or Seebeck coefficient.", "While one sign of carrier conducts, the coefficient depends on how the relaxation time changes with energy, and not on its length. The second set of values has scattering in proportion to the density of states, which in doped crystals missed measurements by more, nearly always falling short, and sometimes had the wrong sign.", "Doping only moves the Fermi level in the static crystal's bands, which is crude at 10²¹ per cm³. Phonon drag and polarons are left out, and whether the crystal can be so doped or so heated isn't calculated.", "The remaining notes are on the crystal's structure and ground state.", "The gap of an oxide of Zn, Cd, In or tetravalent Sn in r²SCAN is often half the real one."], "caution": "Some of these results are doubtful; see the notes after them.", "values": {"net_doping_per_cm3": [1e+18, 1e+19, 1e+20, 1e+21], "seebeck_coefficient_microvolt_per_K": {"300 K": [690, 492, 295, null], "600 K": [753, 555, 356, 159], "900 K": [782, 584, 385, 186]}, "seebeck_coefficient_with_scattering_by_density_of_states_microvolt_per_K": {"300 K": [663, 465, 270, null], "600 K": [748, 550, 353, 165], "900 K": [791, 593, 395, 201]}, "seebeck_coefficient_by_axis_microvolt_per_K": {"a": {"300 K": [null, null, null, null], "600 K": [null, null, null, null], "900 K": [null, null, null, null]}, "b": {"300 K": [664, 466, 268, 76], "600 K": [709, 510, 311, 106], "900 K": [726, 528, 328, 120]}, "c": {"300 K": [693, 494, 298, 112], "600 K": [756, 558, 360, 162], "900 K": [785, 587, 388, 188]}}, "conductivity_over_relaxation_time_1e18_per_ohm_m_s": {"300 K": [0.024, 0.24, null, 23], "600 K": [0.022, 0.22, 2.2, 21], "900 K": [0.021, 0.21, 2.1, 20]}, "conductivity_over_relaxation_time_by_axis_1e18_per_ohm_m_s": {"a": {"300 K": [null, null, null, null], "600 K": [null, null, null, null], "900 K": [null, null, null, null]}, "b": {"300 K": [0.0052, 0.052, 0.51, 3.9], "600 K": [0.0037, 0.037, 0.36, 2.9], "900 K": [0.0028, 0.027, 0.27, 2.2]}, "c": {"300 K": [0.064, 0.64, 6.4, 63], "600 K": [0.062, 0.62, 6.2, 60], "900 K": [0.059, 0.59, 5.9, 58]}}, "fermi_level_below_the_valence_band_top_eV": {"300 K": [-0.15, -0.09, -0.02, 0.07], "600 K": [-0.34, -0.22, -0.1, 0.05], "900 K": [-0.55, -0.37, -0.19, 0.01]}, "conductivity_mass_in_electron_masses": {"300 K": [1.2, 1.2, null, 1.2], "600 K": [1.3, 1.3, 1.3, 1.3], "900 K": [1.4, 1.4, 1.4, 1.4]}, "seebeck_mass_in_electron_masses": {"300 K": [4.6, 4.6, 4.5, null], "600 K": [3.7, 3.7, 3.7, 3.3], "900 K": [3.1, 3.1, 3.1, 2.8]}, "highest_power_factor_over_relaxation_time_1e10_W_per_m_K2_s": {"300 K": null, "600 K": 55, "900 K": 69}, "doping_at_that_power_factor_per_cm3": {"300 K": null, "600 K": 8e+20, "900 K": 1e+21}, "seebeck_coefficient_at_that_power_factor_microvolt_per_K": {"300 K": null, "600 K": 176, "900 K": 186}, "gap_of_these_bands_eV": 2.74}, "structure": {"cell": {"a": 3.937, "b": 10.326, "c": 10.28}, "sites": [["Zn", "4c", 0, 0.1823, 0.25], ["Sn", "8f", 0, 0.1368, 0.567], ["O", "4c", 0, 0.7752, 0.25], ["O", "8f", 0, 0.0513, 0.1135], ["O", "8f", 0, 0.3076, 0.06]], "relaxed_in": "r²SCAN", "starting_structure": "a calculated one from the Alexandria database"}, "ground_state": {"method": "r²SCAN", "program": "dft", "energy_above_hull_meV_per_atom": 85, "magnetic_order": "none"}, "notes_on_the_results": {"notes": ["The bands are r²SCAN's, corrected by a fit to HSE06's own levels at 41 k-points. Near the edges the fit misses a point that is left out of it by about 2 meV, on average.", "The bands have a gap of 2.74 eV, against a gap of 1.63 eV in r²SCAN with spin–orbit coupling.", "Within 0.3 eV of their top, the valence bands have maxima at the zone-boundary point k = (0, 1, 0) (one valley). Here k is in the reciprocal axes of the conventional cell. Valleys with a barrier of under 15 meV between them count as one. Where two bands cross, the interpolation can make the crossing look like a valley.", "The sums count the calculated bands' states within 1.2 eV of the band edges, with BoltzTraP2's limit on the Fermi function's argument (fd._FD_XMAX) set to 60. For the second set, our script finds the mean squared velocity at each energy in bins of 0.005 meV, on up to eight randomly shifted k-meshes.", "BoltzTraP2 interpolated the bands from 1,145 k-points that symmetry leaves distinct, and misses further points near the edges by about 1 meV. The crystal's lattice planes lie up to 10.3 Å apart, so each k-point near a band edge was put on a line of 12 across the zone, at right angles to those planes. As a check, the sums were repeated with lines of half as many, and with a Fourier series that is smoother from one line to the next, each time with other random shifts. That changes the given tables of Seebeck coefficients and conductivities by 5% or less, with a coefficient's size taken as at least 86 μV/K and at most 500. Any that it changes by over 5%, or doesn't give, is null, as is an axis's coefficient wherever its conductivity is. So is any mass or power factor that rests on one, or itself changes by over 10%, or whose best doping isn't settled. The values along an axis are null wherever it conducts under 2% as well as the best, since the fit's errors of a few meV can exceed the bands' own dispersion along it.", "The values without an axis are for grains of all orientations side by side. It can conduct under 5% as well along a and along b as it does at best, so the coefficient there is of little use.", "The highest power factor is sought among the dopings of 10¹⁷ to 10²¹ per cm³ that give the coefficient the carriers' own sign, and leave the Fermi level within 0.5 eV of the gap. At 900 K it is still rising at one of those limits."]}, "run_times": {"this_property": ["r²SCAN+SOC single point with band energies, 7 runs (16 atoms, 48 k-points): from 12 s (bands at 11 k-points) to 32 s (bands at 107 k-points) on 16 vCPUs (AMD EPYC), summing to 3.0 min.", "Gaussian-process model of a hybrid's correction to the bands, 3 runs: 2 s each on 4 vCPUs (AMD EPYC), summing to 6 s.", "HSE06+SOC single point with band energies, 2 runs (16 atoms, 24 k-points, light settings): 88 s (bands at 18 k-points) and 90 s (bands at 12 k-points) on 16 vCPUs (AMD EPYC).", "r²SCAN+SOC single point with band energies, 7 runs (16 atoms, 48 k-points): from 36 s to 1.7 min (both of those: bands at 98 k-points) on 16 vCPUs (Intel Xeon), summing to 6.7 min.", "BoltzTraP2, band interpolation and Boltzmann transport, 3 runs (16 atoms, 10 bands): from 14 s (1,145 irreducible k-points) to 19 s (1,018 irreducible k-points) on 4 vCPUs (AMD EPYC), summing to 50 s.", "BoltzTraP2, band interpolation and search for valleys (16 atoms, 10 bands, 466 irreducible k-points): 4 s on 4 vCPUs (AMD EPYC).", "Together these used 3.4 vCPU-hours."]}}